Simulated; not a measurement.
{"formula": "Na2PtTe2", "space_group": "Cmc2_1", "property": "spin–orbit splittings at the band edges", "method": {"name": "r²SCAN with spin–orbit coupling", "program": "dft", "known_error": "In our tests on 11 semiconductors with no atom heavier than tellurium, r²SCAN's split-off energies were typically 5% under the measured ones (in Carrier and Wei, arXiv:cond-mat/0403409), while its gaps are usually too narrow, and its spin splittings have had only one test against measurement (Sakano et al., arXiv:1205.3005)."}, "notes": ["The bands, and so the gap, were made self-consistent with spin–orbit coupling, with no atom moved.", "Coordinates of k are in the reciprocal axes of the conventional cell.", "The remaining notes are on the crystal's structure and ground state.", "Without spin–orbit coupling, a narrow gap in r²SCAN+rVV10 of a compound of Sb, Te, Hg or Tl can be too wide as well as too narrow."], "caution": "The crystal's structure or ground state is in some doubt; see the notes after the results.", "structure": {"cell": {"a": 3.925, "b": 11.374, "c": 11.986}, "sites": [["Na", "4a", 0, 0.0542, 0], ["Na", "4a", 0, 0.3266, 0.2437], ["Pt", "4a", 0, 0.3596, 0.8869], ["Te", "4a", 0, 0.055, 0.2631], ["Te", "4a", 0, 0.226, 0.5104]], "relaxed_in": "r²SCAN+rVV10", "starting_structure": "a calculated one, made by putting other elements into a structure from the Materials Project or the Crystallography Open Database and relaxing it with the learned potential PET-OMat"}, "values": {"r²SCAN_gap_without_the_coupling_eV": 0.96, "r²SCAN_gap_with_the_coupling_eV": 0.89, "valence_top_at": "near k = (0.04, 1, 0)", "conduction_bottom_at": "near k = (0.24, 0.18, 0)", "valence_spin_splitting_meV": 37, "valence_spin_splitting_coefficient_α_eV_Å": 0.31, "conduction_spin_splitting_meV": 16}, "ground_state": {"method": "r²SCAN+rVV10", "program": "dft", "energy_above_hull_meV_per_atom": 24, "magnetic_order": "none"}, "notes_on_the_results": {"notes": ["Without the coupling, neither edge is a threefold level that lies clear of the other bands, so no split-off energy is given.", "Spins at the valence edge: the band's two branches lie 37 meV apart. The edge lies 0.067 Å⁻¹ from the zone-boundary point k = (0, 1, 0), where time reversal makes them meet, and 12 meV higher than the band there. Near that point they part by 2αk, with a linear coefficient α of 0.31 eV Å along [1 0 0], 0.21 along [0 1 0], and next to nothing at right angles to both. The spins turn the opposite way to k as k goes round the point, in Dresselhaus's pattern. Their component along any one axis makes up at most 56% of their squared length, with each direction of k weighted by its splitting squared. Rashba's pattern makes up 0% of the spins' squared length, with the same weights.", "Spins at the conduction edge: the band's two branches lie 16 meV apart. The edge is a valley away from the k-points at which time reversal makes them meet, so it has no linear coefficient.", "The remaining notes are on the crystal's structure and ground state.", "Learned potentials relaxed some other structures of this formula and put them higher, and DFT didn't calculate them, so one may still be lower."]}, "run_times": {"this_property": ["r²SCAN single point, 2 runs (10 atoms): 14 s (40 k-points) and 38 s (180 k-points) on 4 vCPUs (Intel Xeon).", "r²SCAN single point with band energies, 3 runs (10 atoms, 40 k-points): from 21 s (bands at 10 k-points) to 34 s (bands at 51 k-points) on 4 vCPUs (Intel Xeon), summing to 78 s.", "r²SCAN+SOC single point with band energies (10 atoms, 40 k-points, with a search for the band edges over many further k-points): 22 s on 16 vCPUs (AMD EPYC).", "Together these used 15 vCPU-minutes."]}}